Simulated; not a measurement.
{"formula": "Mg2CoNb2O8", "space_group": "C2/c", "property": "relaxed structure and formation energy", "method": {"name": "r²SCAN+U (U = 2.3 eV on Co)", "program": "dft", "known_error": "On oxides and halides with a U in our tests, it missed measured formation enthalpies by 0.03 eV per atom and volumes by 1% on average. Its competing phases and elements may have used any of our builds. Put on one zero, their energies agreed within 0.13 meV per atom in nine of ten, but about one magnetic run in fifty ended in another state."}, "notes": ["A learned potential took the relaxation's first steps, and DFT finished it. No distortion of lower symmetry was looked for, except any that an order of spins or orbitals brings, so the crystal may be unstable against one.", "The hull is built from a list of measured and predicted phases of these elements, in the same method. Most of those were relaxed by a learned potential and then loosely by DFT, which in a few left the potential's cell as it was.", "The energies of the metals with a U, and of O₂, F₂ and Cl₂, each have a shift that is fitted to measured formation enthalpies.", "A label such as O1 counts that element's sites, in the structure's order.", "The formation energy is relative to hcp Mg, Co's fitted energy, bcc Nb and O₂'s fitted energy.", "Our list of phases has no other structure of this formula, so none was compared.", "The relaxed crystal is itself among the listed phases, one from the Materials Project.", "In our tests on oxides, the gap in r²SCAN with a U missed measured ones by 0.5 eV on average, and was about as often too wide as too narrow.", "r²SCAN+U can choose the wrong magnetic order, or give one to a crystal that really has none."], "caution": "Some of these results are doubtful; see the notes after them.", "values": {"formation_energy_eV_per_atom": -2.79, "energy_above_hull_meV_per_atom": 15, "band_gap_eV": 3.14, "gap_is_direct": false, "least_direct_gap_eV": 3.26, "density_g_per_cm3": 4.86, "volume_Å3_per_atom": 11.08, "magnetic_order": "ferromagnetic", "kind_of_order_is_decided_in_this_method": false, "net_moment_μB_per_formula_unit": 3.0, "dimensions_of_bonding": 3, "is_polar": false, "nearest_neighbours_Å": {"Nb–O": 1.82, "Mg–O": 1.98, "Co–O": 2.07}, "neighbours": {"Mg": "6 O at 1.98 to 2.38 Å [MgO₆ octahedron, uneven bonds, angles 76 to 110°]", "Co": "6 O (2 at 2.07 and 4 at 2.13 Å) [CoO₆ octahedron, angles 81 to 95°]", "Nb": "6 O (5 at 1.82 to 2.05 and 1 at 2.39 Å) [NbO₆ octahedron, uneven bonds, angles 73 to 105°]", "O1": "1 Nb at 1.82 Å and 2 Co at 2.07 and 2.13 Å", "O2": "2 Nb at 1.95 and 2.05 Å and 1 Co at 2.13 Å", "O3": "3 Mg (1 at 2.02, 1 at 2.21 and 1 at 2.38 Å) and 2 Nb at 2.03 and 2.39 Å", "O4": "1 Nb at 1.94 Å and 3 Mg (1 at 1.98, 1 at 2.00 and 1 at 2.09 Å)"}, "shortest_distances_of_other_pairs_Å": {"Mg–Nb": 2.94, "Mg–Mg": 2.95, "Co–Co": 3.12, "Nb–Nb": 3.26, "Co–Nb": 3.53}, "lowest_mixture_of_other_formulas": [{"formula": "MgNb2O6", "space_group": "Pbcn", "share_of_atoms": 0.462, "formation_energy_eV_per_atom": -3.091, "structure_is_from": "the Materials Project"}, {"formula": "Mg4Nb2O9", "space_group": "P-3c1", "share_of_atoms": 0.385, "formation_energy_eV_per_atom": -3.09, "structure_is_from": "the Materials Project"}, {"formula": "CoO", "space_group": "P6_3mc", "share_of_atoms": 0.154, "formation_energy_eV_per_atom": -1.233, "structure_is_from": "the Materials Project"}], "energy_above_that_mixture_meV_per_atom": 15}, "structure": {"cell": {"a": 18.871, "b": 5.949, "c": 5.132, "beta": 90.56}, "sites": [["Mg", "8f", 0.2292, 0.1405, 0.253], ["Co", "4e", 0, 0.1486, 0.25], ["Nb", "8f", 0.1151, 0.3306, 0.7557], ["O", "8f", 0.0584, 0.1243, 0.9127], ["O", "8f", 0.0703, 0.3898, 0.4186], ["O", "8f", 0.1873, 0.3959, 0.042], ["O", "8f", 0.1904, 0.1453, 0.6146]], "relaxed_in": "r²SCAN+U (U = 2.3 eV on Co)", "before_relaxation": {"source": "a calculated one from the Materials Project", "space_group": "C2/c", "cell": {"a": 19.141, "b": 6.037, "c": 5.201, "beta": 90.08}, "sites": [["Mg", "8f", 0.2284, 0.1424, 0.2541], ["Co", "4e", 0, 0.1473, 0.25], ["Nb", "8f", 0.1154, 0.3316, 0.7567], ["O", "8f", 0.0576, 0.1271, 0.9145], ["O", "8f", 0.0707, 0.3866, 0.4177], ["O", "8f", 0.1875, 0.3952, 0.041], ["O", "8f", 0.1909, 0.1455, 0.6154]]}}, "notes_on_the_results": {"notes": ["Through its 6 O, Mg shares a face with 1 Nb, edges with 6 Mg, and corners with 6 Nb. Through its 6 O, Co shares edges with 2 Co, and corners with 8 Nb. Through its 6 O, Nb shares a face with 1 Mg, edges with 2 Nb, and corners with 6 Mg and 4 Co.", "The CoO in the mixture lies 4 meV per atom below its usual form, which is in space group Fm-3m (COD 1533087).", "The magnetic order is undecided, since the lowest states are too close to rank with confidence.", "The gap depends on the order: in r²SCAN+U and on the same k-points, another state, with opposed spins and no net moment, has a gap that is 0.09 eV wider.", "Occupations of the d shells' natural orbitals, out of 1 for each spin, with U = 2.3 eV on Co: Co, majority 1.00 × 3, 0.99 × 2 and minority 0.99 × 2, 0.11, 0.10, 0.04.", "The electrons with a U may settle in several states, and this is the lowest that a search found in this cell.", "The band gap is indirect, from Γ to a point near k = (0.03, 0.3, 0.4). Both edges of the gap belong to the minority spin. The least direct gap within one spin lies at a point near k = (0.42, 0.03, 0.29). Here k is in the reciprocal axes of the conventional cell."]}, "run_times": {"relaxation_and_ground_state": ["The learned potential PET-OMat, first guess at the structure, which DFT may not use (26 atoms): 11 s on 4 vCPUs (Intel Xeon).", "r²SCAN+U single point, 16 runs: from 7 s (26 atoms, 25 k-points, light settings) to 2.2 min (52 atoms, 18 k-points, spin-polarised, light settings) on 4 vCPUs, summing to 13 min.", "r²SCAN+U single point, 3 runs (spin-polarised): from 4 s (26 atoms, 36 k-points) to 4 s (104 atoms, 8 k-points, light settings) on one H100 GPU, summing to 12 s.", "r²SCAN+U single point, 4 runs (spin-polarised): from 8 s (26 atoms, 48 k-points, light settings) to 6.4 min (52 atoms, 80 k-points) on 16 vCPUs, summing to 7.7 min.", "r²SCAN+U search for the lowest filling of the orbitals, 2 runs (26 atoms, spin-polarised, light settings): 21 s (15 k-points) and 78 s (9 k-points) on 4 vCPUs.", "r²SCAN+U relaxation (26 atoms, 36 k-points, spin-polarised, 6 steps): 39 s on 16 vCPUs (Intel Xeon).", "r²SCAN+U single point with band energies (26 atoms, 160 k-points, bands at 62 k-points, spin-polarised): 41 s on 16 vCPUs (AMD EPYC).", "r²SCAN+U single point with band energies (26 atoms, 160 k-points, bands at 42 k-points, spin-polarised): 72 s on 4 vCPUs (AMD EPYC 9R45).", "Together these used 3.5 vCPU-hours and 12 s of an H100."]}}